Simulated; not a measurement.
{"formula": "Zr2InSb3", "space_group": "P-4m2", "property": "Mössbauer parameters", "of": {"nucleus": "121Sb"}, "method": {"name": "r²SCAN", "program": "dft", "known_error": "In our tests its isomer shifts missed 16 measured ones by 0.5 mm/s on average, and its quadrupole couplings missed 83 measured ones of various elements, three of them Sb's, by 10% in the median."}, "notes": ["The parameters are for atoms at rest. Velocities are for the γ ray of 37.13 keV. The coupling is eQVzz, for the ground level's tabulated quadrupole moment Q of −543 mb (Stone, IAEA, INDC(NDS)-0833, 2021). A site's number counts its element's sites in the structure's order.", "The isomer shift is against InSb, from the density at the nucleus by a straight line that is fitted to the measured shifts of 16 sites. In our tests that line put InSb itself at +0.47 mm/s, and not at zero. How well it ranks similar crystals hasn't been tested.", "Spin–orbit coupling is left out, which can move the gradients at and beside In and Sb. In our tests it moved some heavy elements' by next to nothing, and Bi's in Bi₂Se₃ by over half."], "caution": "Some of these results are doubtful; see the notes after them.", "structure": {"cell": {"a": 4.042, "c": 8.817}, "sites": [["Zr", "2g", 0, 0.5, 0.2691], ["In", "1a", 0, 0, 0], ["Sb", "1b", 0.5, 0.5, 0], ["Sb", "2g", 0, 0.5, 0.6188]], "relaxed_in": "r²SCAN", "starting_structure": "a calculated one from the Alexandria database"}, "values": {"sites": {"Sb1": {"isomer_shift_mm_per_s": 0.83, "quadrupole_coupling_mm_per_s": 7.53, "Vzz_1e21_V_per_m2": -17.2, "asymmetry": 0, "Vzz_axis": "along c"}, "Sb2": {"isomer_shift_mm_per_s": 0.41, "quadrupole_coupling_mm_per_s": -2.21, "Vzz_1e21_V_per_m2": 5.03, "asymmetry": 0.7, "Vzz_axis": "along c (towards a neighbouring Zr)"}}, "mean_isomer_shift_mm_per_s": 0.55}, "ground_state": {"method": "r²SCAN", "program": "dft", "energy_above_hull_meV_per_atom": 43, "magnetic_order": "none"}, "notes_on_the_results": {"notes": ["At Sb2, a coarser mesh of k-points changes the quadrupole coupling by 0.21 mm/s.", "By Löwdin's projections, Sb1's valence shell holds 1.44 s and 3.46 p electrons, of which the p orbital along the axis of Vzz holds 1.31 electrons, and the two across it 1.08 each on average; Sb2's valence shell holds 1.62 s and 3.55 p electrons, of which the p orbital along the axis of Vzz holds 1.16 electrons, and the two across it 1.20 each on average. These counts move charge from anions to cations, so they compare only between sites with like neighbours, and to about 0.03 electron. In our tests such counts followed large changes of a gradient, but not always those of about 10%. In a few test crystals an s electron was worth about −19 mm/s of shift, and a p electron +1."]}, "run_times": {"this_property": ["r²SCAN single point with electric field gradients (6 atoms, 2,700 k-points): 15 s on 16 vCPUs (AMD EPYC).", "r²SCAN single point with electric field gradients (6 atoms, 1,210 k-points): 26 s on 4 vCPUs (AMD EPYC).", "r²SCAN single point (6 atoms, 576 k-points): 27 s on 4 vCPUs (AMD EPYC).", "Together these used 7.5 vCPU-minutes."]}}